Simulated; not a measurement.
{"formula": "TiPt12Ga3", "space_group": "P4/mmm", "property": "orbital make-up of the electronic states", "method": {"name": "r²SCAN, with Löwdin's projections of the states", "program": "our DFT code", "known_error": "In our tests on 61 crystals, our DFT code and VASP agreed within 0.05 eV on a centre and 1 point on a share nine times in ten, but another choice of orbitals often changes a share by 10 to 60% of itself, and typically moves a centre by 0.1 eV, or by 0.3 for an early metal's d and 0.7 for a metal's p."}, "notes": ["Our DFT code projects the states on free atoms' orbitals, made orthogonal by Löwdin's method, and our own script averages over energy, so counts and shares are approximate.", "A shell's centre is the mean energy of the middle 80% of its filled states, over all its element's atoms, and its marks are the means around their 10% and 90% points. Its count includes its share of the bonds, so a formally empty shell has one too.", "Energies are from the Fermi level, and states are counted down to −12 eV, or −17 for Ti 3d, Ga 4s and Ga 4p. A shell may have gaps between its marks, so its centre is a mean and needn't be a level. Weight in a distant band can pull a mark far out, and the centre too.", "Densities of states are of both spins, and are converged to about 5%, except beside narrow peaks and in dips. Those at the Fermi level are averaged over about 0.1 eV, so beside a steep edge they take in its tail.", "The rest of the states lies in shells that aren't named, such as most elements' outer s, or in no orbital, as between the atoms. Most metals' empty p shells aren't projected on, so their neighbours' counts and shares take in part of that weight.", "These states are calculated without spin–orbit coupling, which would split Pt 5d."], "values": {"filled_shells": {"Ti 3d": {"electrons_per_atom": 2.8, "centre_eV": -3.13, "lower_mark_eV": -6.2, "upper_mark_eV": -0.8}, "Pt 5d": {"electrons_per_atom": 8.9, "centre_eV": -3.58, "lower_mark_eV": -6.1, "upper_mark_eV": -1.2}, "Ga 4s": {"electrons_per_atom": 1.3, "centre_eV": -6.85, "lower_mark_eV": -9.8, "upper_mark_eV": -0.9}, "Ga 4p": {"electrons_per_atom": 2.1, "centre_eV": -4.99, "lower_mark_eV": -7.9, "upper_mark_eV": -1.7}}, "states_at_the_fermi_level_per_eV_per_atom": 0.6, "mean_states_per_eV_per_atom_in_ranges_from_the_fermi_level": {"−1.5 to 0 eV": 0.77, "−0.3 to 0 eV": 0.64, "0 to 0.3 eV": 0.46, "0 to 1.5 eV": 0.45}, "shares_at_the_fermi_level_percent": {"Pt 5d": 88, "Ti 3d": 3, "Ga 4p": 2, "Ga 4s": 2, "the rest": 5}, "states_at_the_fermi_level_per_eV_per_atom_of_its_element": {"Ti 3d": 0.28, "Pt 5d": 0.71, "Ga 4s": 0.05, "Ga 4p": 0.071}}, "structure": {"cell": {"a": 3.914, "c": 15.628}, "sites": [["Ti", "1a", 0, 0, 0], ["Pt", "1c", 0.5, 0.5, 0], ["Pt", "1d", 0.5, 0.5, 0.5], ["Pt", "2h", 0.5, 0.5, 0.2489], ["Pt", "4i", 0, 0.5, 0.1228], ["Pt", "4i", 0, 0.5, 0.3751], ["Ga", "1b", 0, 0, 0.5], ["Ga", "2g", 0, 0, 0.2544]], "relaxed_in": "r²SCAN", "starting_structure": "a calculated one from the Alexandria database"}, "ground_state": {"method": "r²SCAN", "program": "our DFT code", "energy_above_hull_meV_per_atom": 5, "magnetic_order": "none"}, "notes_on_the_results": {"notes": ["Within 1.5 eV of the Fermi level the density of states, per eV and atom and averaged over about 0.1 eV, is highest (1.12) at the upper end of that range. Within 1.5 eV of the Fermi level it is lowest (0.086) at +0.65 eV."]}, "run_times": {"this_property": ["Our DFT code, r²SCAN single point with density of states (16 atoms, 243 k-points, 1,445-point k-mesh for the density of states): 61 s on 16 vCPUs (Intel Xeon)."]}}